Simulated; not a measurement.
{"formula": "CaBi4Si3O13", "space_group": "P6_3", "property": "electric field gradients and quadrupole couplings", "method": {"name": "r²SCAN", "program": "dft", "known_error": "In our tests on 74 crystals, 83 quadrupole couplings of various elements lay typically 10% from the measured ones, and within 25% four times in five, though small ones can be far off."}, "notes": ["The gradients are for atoms at rest. Vzz is the tensor's principal value of largest size. A coupling is the size of eQVzz/h, for the isotope's tabulated quadrupole moment Q (Stone, IAEA, INDC(NDS)-0833, 2021, and for Bi arXiv:2503.19488). A site's number counts its element's sites in the structure's order. The gradients are calculated with harder PAW data than usual, which can change the gradients at elements other than Bi by about a tenth.", "Spin–orbit coupling is left out, which can move the gradients at and beside Bi. In our tests it moved some heavy elements' by next to nothing, and Bi's in Bi₂Se₃ by over half.", "The remaining notes are on the crystal's structure and ground state.", "With spin–orbit coupling a gap in r²SCAN is usually too narrow, so it needn't be nearer the real one than the gap without."], "caution": "Some of these results are doubtful; see the notes after them.", "values": {"sites": {"Ca": {"Vzz_1e21_V_per_m2": -3.53, "asymmetry": 0.0, "isotope": "43Ca", "quadrupole_coupling_size_MHz": 3.48, "highest_NQR_line_MHz": 0.746}, "Bi1": {"Vzz_1e21_V_per_m2": -25.4, "asymmetry": 0.0, "Vzz_axis": "along c", "isotope": "209Bi", "quadrupole_coupling_size_MHz": 259, "highest_NQR_line_MHz": 43.2}, "Bi2": {"Vzz_1e21_V_per_m2": 26.8, "asymmetry": 0.63, "Vzz_axis": "at 74° to its shortest bond (to O)", "isotope": "209Bi", "quadrupole_coupling_size_MHz": 273, "highest_NQR_line_MHz": 44.1}, "Si": {"Vzz_1e21_V_per_m2": 1.97, "asymmetry": 0.27}, "O1": {"Vzz_1e21_V_per_m2": -5.28, "asymmetry": 0.0, "isotope": "17O", "quadrupole_coupling_size_MHz": 3.27, "highest_NQR_line_MHz": 0.98}, "O2": {"Vzz_1e21_V_per_m2": 4.77, "asymmetry": 0.92, "isotope": "17O", "quadrupole_coupling_size_MHz": 2.95, "highest_NQR_line_MHz": 0.791}, "O3": {"Vzz_1e21_V_per_m2": 4.73, "asymmetry": 0.95, "isotope": "17O", "quadrupole_coupling_size_MHz": 2.93, "highest_NQR_line_MHz": 0.78}, "O4": {"Vzz_1e21_V_per_m2": 3.6, "asymmetry": 0.18, "isotope": "17O", "quadrupole_coupling_size_MHz": 2.23, "highest_NQR_line_MHz": 0.663}, "O5": {"Vzz_1e21_V_per_m2": 5.47, "asymmetry": 0.7, "isotope": "17O", "quadrupole_coupling_size_MHz": 3.38, "highest_NQR_line_MHz": 0.941}}}, "structure": {"cell": {"a": 9.638, "c": 7.073}, "sites": [["Ca", "2b", "1/3", "2/3", -0.0031], ["Bi", "2b", "1/3", "2/3", 0.4762], ["Bi", "6c", 0.0167, 0.2409, 0.7284], ["Si", "6c", 0.0259, 0.6194, 0.7608], ["O", "2a", 0, 0, 0.1712], ["O", "6c", 0.0759, 0.7428, 0.9411], ["O", "6c", 0.0928, 0.7469, 0.5828], ["O", "6c", 0.1272, 0.5265, 0.7651], ["O", "6c", 0.1649, 0.5032, 0.2512]], "relaxed_in": "r²SCAN", "starting_structure": "a guess, made by putting other elements into another crystal's structure, and relaxing or resizing it with learned potentials"}, "ground_state": {"method": "r²SCAN", "program": "dft", "energy_above_hull_meV_per_atom": 9, "magnetic_order": "none"}, "notes_on_the_results": {"notes": ["By Löwdin's projections, Bi1's p orbital along the axis of Vzz holds 0.53 electrons, and the two across it 0.47 each on average; Bi2's p orbital along the axis of Vzz holds 0.46 electrons, and the two across it 0.54 each on average. These counts move charge from anions to cations, so they compare only between sites with like neighbours, and to about 0.03 electron. In our tests an imbalance of under 0.2 electron followed the gradient poorly.", "Where the asymmetry is near 1, Vzz's sign and axis say little.", "The remaining notes are on the crystal's structure and ground state.", "The ground state's band edges weren't searched for again with spin–orbit coupling, so its gap with that may be too wide.", "Without spin–orbit coupling, a wide gap in r²SCAN of an oxide of Bi is typically within about 10% of the measured edge of absorption."]}, "run_times": {"this_property": ["r²SCAN single point with electric field gradients (42 atoms, 96 k-points, 800 eV cutoff): 50 s on 16 vCPUs (AMD EPYC).", "r²SCAN single point (42 atoms, 96 k-points): 31 s on 16 vCPUs (AMD EPYC).", "Together these used 22 vCPU-minutes."]}}